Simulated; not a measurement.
{"formula": "Fe2TiO4", "space_group": "Imma", "property": "the elastic constants, and the bulk, shear and Young's moduli, in a hybrid", "method": {"name": "small strains in a hybrid, starting from the crystal as relaxed in r²SCAN0", "program": "dft", "run_in": "r²SCAN0", "in_general": "The crystal is strained slightly along each independent direction, in the hybrid that relaxed it and its own magnetic order. Each cell's atoms are relaxed on a coarse k-mesh, and r²SCAN's change of stress on a fine one corrects for that, except in a magnetic or correlated insulator, or where a strain nearly closes r²SCAN's gap. The moduli are Hill's means at 0 K. The DFT code relaxes the crystal and each strained cell's atoms, and gives the stresses. Our own scripts combine them and fit the constants.", "caveats": ["The real crystal is a cubic inverse spinel, with Ti and Fe mixed on the octahedral sites. This is an ordered model of it, in Imma, whose a and b axes lie at 45° to the cube's."]}, "caution": "Some of these results are doubtful; see the notes after them.", "structure": {"cell": {"a": 5.831, "b": 5.93, "c": 8.871}, "sites": [["Fe", "4c", 0.25, 0.25, 0.25], ["Fe", "4e", 0, 0.25, 0.6377], ["Ti", "4a", 0, 0, 0], ["O", "8h", 0, 0.0047, 0.2168], ["O", "8i", 0.2249, 0.25, 0.003]], "relaxed_in": "r²SCAN0", "starting_structure": "a guess, made by putting its elements into the structure of NiFe2O4 from the Materials Project"}, "values": {"bulk_modulus_in_GPa": null, "shear_modulus_in_GPa": null, "Young's_modulus_in_GPa": null}, "notes_on_the_results": {"notes": ["There are no reliable elastic constants in r²SCAN0. A strained cell lies 2.1 meV per atom lower than it would if its stress were linear in the strain, so the stresses give no reliable elastic constants. That can happen where a strain lets an open shell's orbitals or spins settle into another state, or where the crystal is near an instability.", "A linear fit to the stresses all the same gives, in GPa, C₁₁ = 230, C₁₂ = 93.5, C₁₃ = 156, C₂₂ = 342, C₂₃ = 134, C₃₃ = 258, C₄₄ = 76.8, C₅₅ = 70.1, C₆₆ = −17.7 (atoms relaxed under strains of about 1%, x along a and y in the plane of a and b). By those the crystal would be mechanically unstable. These numbers may be far off, and don't count as results."]}, "run_times": {"this_calculation": ["r²SCAN0 relaxation in a fixed cell for the elastic constants, 7 runs (14 atoms, 75 k-points, spin-polarised): from 3.7 min (2 steps) to 79 min (14 steps) on 16 vCPUs (AMD EPYC), summing to 3.8 h."]}}